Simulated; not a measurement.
{"formula": "Co", "space_group": "P6_3/mmc", "property": "relaxed structure and ground state", "method": {"name": "r²SCAN", "program": "dft", "in_general": "The crystal is relaxed with density functional theory in a plane-wave PAW code, using r²SCAN, a meta-GGA functional, with spin. DFT starts from a learned potential's guess (PET-MAD or PET-OMat) where that lies near the starting structure, and from the starting structure too where the guess goes far. A few collinear magnetic orders are tried wherever a moment survives, and the relaxation keeps the starting symmetry unless such an order lowers it. All this is at 0 K, for perfectly ordered crystals, without zero-point energy, spin–orbit coupling, a Hubbard U or long-range dispersion forces.", "caveats": ["In our tests r²SCAN made most magnetic metals' net moments too large, a few by over half. A weak moment can be several times too large, and even a large one may not be real."]}, "notes": ["In our tests r²SCAN made most magnetic metals' net moments too large, a few by over half. A weak moment can be several times too large, and even a large one may not be real."], "structure": {"cell": {"a": 2.471, "c": 4.018}, "sites": [["Co", "2c", "1/3", "2/3", 0.25]], "relaxed_in": "r²SCAN", "starting_structure": "a measured one from the Crystallography Open Database", "before_relaxation": {"space_group": "P6_3/mmc", "cell": {"a": 2.507, "c": 4.07}, "sites": [["Co", "2c", "1/3", "2/3", 0.25]]}}, "values": {"volume_Å3_per_atom": 10.62, "density_g_per_cm3": 9.21, "formation_energy_eV_per_atom": 0.028, "cohesive_energy_eV_per_atom": 4.7, "band_gap_eV": 0.0, "magnetic_order": "ferromagnetic", "net_spin_moment_μB_per_formula_unit": 1.75, "largest_atomic_spin_moment_μB": 1.89}, "measured": ["Measured at an unlisted temperature: a = 2.507 Å and c = 4.070 Å (Taylor and Floyd, Acta Crystallographica, 1950; COD 9010967). The relaxed volume is 4.1% smaller."], "notes_on_the_results": {"notes": ["Relaxed Co: space group P6_3/mmc, 2 atoms in the primitive cell, 10.62 Å³ per atom, 9.21 g/cm³", "Neighbours: Co has 12 Co (6 at 2.46 and 6 at 2.47 Å) [anticuboctahedron].", "Formation energy: 0.028 eV per atom, from ferromagnetic fcc Co (space group Fm-3m, lower in r²SCAN than its usual form).", "Magnetism: ferromagnetic, with a net moment of 1.75 μB per formula unit (μ₀M = 1.919 T). The moments within atomic spheres, whose radii are about 0.4 of each atom's shortest bond and so grow with it, are Co 1.89 μB.", "This is the lowest state found from nine collinear starts. On the structure relaxed from parallel spins, rougher runs with fewer k-points give the states these energies in meV per Co, by the share of Co–Co pairs that are opposed: parallel, 0; 1/4 at 2.47 Å, half at 3.49 Å and 1/3 at 4.28 Å, +176; half at 2.47 Å, 2/3 at 3.49 Å and 5/9 at 4.28 Å, +274; half at 2.47 Å, all at 3.49 Å and 2/3 at 4.28 Å, +310. With each relaxed and with the full k-points, the best other state lies 141 meV per Co higher. The list leaves out further states, from +323 up.", "Band gap (r²SCAN): none, so it is a metal. The density of states at the Fermi level, averaged over about 0.1 eV, is 0.79 per eV per atom. Its spin polarisation is 68%, in favour of the minority spin."]}, "run_times": {"this_calculation": ["r²SCAN single point, 11 runs: from 3 s (2 atoms, 486 k-points, spin-polarised) to 7 s (4 atoms, 1,650 k-points, spin-polarised, light settings) on 4 vCPUs (Intel Xeon), summing to 55 s.", "r²SCAN single point, 3 runs (spin-polarised, light settings): from 6 s to 18 s (both of those: 8 atoms, 1,100 k-points) on 16 vCPUs, summing to 35 s.", "r²SCAN relaxation, 2 runs (spin-polarised): 8 s (2 atoms, 5,200 k-points, 6 steps) and 10 s (4 atoms, 1,125 k-points, 7 steps) on 4 vCPUs (Intel Xeon).", "r²SCAN relaxation, 2 runs (spin-polarised, 6 steps): 11 s (4 atoms, 5,832 k-points) and 22 s (2 atoms, 12,393 k-points) on 16 vCPUs.", "r²SCAN single point with band energies (2 atoms, 12,393 k-points, bands at 638 k-points, spin-polarised): 31 s on 4 vCPUs (Intel Xeon Platinum 8259CL).", "Together these used 25 vCPU-minutes."]}}